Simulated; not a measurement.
{"formula": "Rb3Zn2F9", "space_group": "R-3c", "property": "relaxed structure and formation energy", "method": {"name": "r²SCAN", "program": "dft", "known_error": "On oxides and halides in our tests, it missed measured formation enthalpies by 0.07 eV per atom and volumes by 1% on average. Its competing phases and elements may have used any of our builds. Put on one zero, their energies agreed within 0.13 meV per atom in nine of ten, but about one magnetic run in fifty ended in another state."}, "notes": ["A learned potential took the relaxation's first steps, and DFT finished it. No distortion of lower symmetry was looked for, except any that an order of spins or orbitals brings, so the crystal may be unstable against one.", "The hull is built from a list of measured and predicted phases of these elements, in the same method. Most of those were relaxed by a learned potential and then loosely by DFT, which in a few left the potential's cell as it was.", "The states at the Fermi level are averaged over about 0.1 eV.", "A label such as F1 counts that element's sites, in the structure's order.", "The formation energy is relative to bcc Rb, hcp Zn and F₂ molecules.", "Our list of phases has no other structure of this formula, so none was compared.", "Without a U, r²SCAN can turn an insulating oxide or halide with moments into a metal.", "r²SCAN can give a metal moments that are too large, or that the real one lacks, and can choose the wrong order."], "caution": "Some of these results are doubtful; see the notes after them.", "values": {"formation_energy_eV_per_atom": -2.425, "energy_above_hull_meV_per_atom": 42, "cohesive_energy_eV_per_atom": 3.36, "band_gap_eV": 0.0, "states_at_fermi_level_per_eV_per_atom": 0.7, "unenhanced_sommerfeld_coefficient_mJ_per_K2_per_mol_of_atoms": 1.66, "density_g_per_cm3": 4.21, "volume_Å3_per_atom": 15.73, "magnetic_order": "ferromagnetic", "kind_of_order_is_decided_in_this_method": true, "net_moment_μB_per_formula_unit": 2.0, "dimensions_of_bonding": 3, "is_polar": false, "nearest_neighbours_Å": {"Zn–F": 1.88, "Rb–F": 2.91}, "neighbours": {"Rb": "12 F at 2.91 to 3.08 Å [RbF₁₂ anticuboctahedron]", "Zn": "6 F (3 at 1.88 and 3 at 2.03 Å) [ZnF₆ octahedron, angles 77 to 100°]", "F1": "2 Zn at 2.03 Å (88° apart) and 4 Rb (2 at 3.06 and 2 at 3.08 Å)", "F2": "1 Zn at 1.88 Å and 4 Rb at 2.91 to 3.06 Å"}, "shortest_distances_of_other_pairs_Å": {"Zn–Zn": 2.81, "Rb–Zn": 3.53}, "lowest_mixture_of_other_formulas": [{"formula": "Rb2ZnF5", "space_group": "P4/mmm", "share_of_atoms": 0.762, "formation_energy_eV_per_atom": -2.545, "structure_is_from": "Alexandria"}, {"formula": "RbZn2F6", "space_group": "Pnma", "share_of_atoms": 0.214, "formation_energy_eV_per_atom": -2.456, "structure_is_by_analogy": true}, {"formula": "F2", "space_group": "C2/c", "share_of_atoms": 0.024, "formation_energy_eV_per_atom": -0.048, "structure_is_from": "the Materials Project"}], "energy_above_that_mixture_meV_per_atom": 42}, "structure": {"cell": {"a": 10.284, "c": 14.43}, "sites": [["Rb", "18e", 0.3416, 0, 0.25], ["Zn", "12c", 0, 0, 0.1525], ["F", "18e", 0.8576, 0, 0.25], ["F", "36f", 0.0012, 0.1627, 0.4078]], "relaxed_in": "r²SCAN", "before_relaxation": {"source": "a calculated one from the Alexandria database", "space_group": "R-3c", "cell": {"a": 10.501, "c": 15.009}, "sites": [["Rb", "18e", 0.3424, 0, 0.25], ["Zn", "12c", 0, 0, 0.1545], ["F", "18e", 0.857, 0, 0.25], ["F", "36f", 0.0019, 0.1629, 0.4055]]}}, "notes_on_the_results": {"notes": ["Through its 6 F, Zn shares a face with 1 Zn. That count leaves out Rb.", "The Zn ions lie on a symmetry axis and, by a rough count from the net moment, may have their d level partly filled. Uniform strains that split it led to no clearly lower state, but no run started from a Jahn–Teller distortion that alternates from ion to ion. So r²SCAN could have missed a gap that needs such a distortion, or an order of the orbitals or charges.", "Any gap is under 0.05 eV. Its Fermi level lies about 0.1 eV below a gap of about 6.7 eV, with 4 holes between them for every 28 atoms."]}, "run_times": {"relaxation_and_ground_state": ["The learned potential PET-MAD, first guess at the structure, which DFT may not use (28 atoms): 10 s on 4 vCPUs (AMD EPYC).", "r²SCAN single point, 3 runs (28 atoms): from 17 s (50 k-points, light settings) to 33 s (3×3×3 k-mesh, spin-polarised) on 4 vCPUs (Intel Xeon), summing to 76 s.", "r²SCAN single point, 17 runs (spin-polarised): from 9 s (28 atoms, 50 k-points, light settings) to 58 s (56 atoms, 32 k-points, light settings) on 16 vCPUs (Intel Xeon), summing to 7.4 min.", "r²SCAN relaxation (28 atoms, 108 k-points, spin-polarised, 5 steps): 27 s on 16 vCPUs (Intel Xeon).", "r²SCAN single point with band energies, 2 runs (28 atoms, 200 k-points, spin-polarised): 20 s (bands at 3 k-points) and 38 s (bands at 69 k-points) on 16 vCPUs.", "Together these used 2.4 vCPU-hours."]}}